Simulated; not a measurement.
{"formula": "Zr3TiTe20", "space_group": "Amm2", "property": "one free layer's structure and bands, and the energy to peel it off the crystal", "method": {"name": "r²SCAN+rVV10", "program": "dft", "known_error": "In our tests its exfoliation energies lay within the wide scatter of measurements for three crystals and 35% under the one measurement for a fourth, and of gapless layers only graphene has been compared, whose work function it put 0.3 eV too low."}, "notes": ["The layer is polar, so its work functions are for its lower face and then its upper one, by the heights in its structure.", "The layer's values leave out spin–orbit coupling.", "The shortest contact between the crystal's layers is Te–Te.", "The layer was relaxed with about 14 Å of vacuum between its images, keeping its symmetry, and wasn't tested for distortions or unstable vibrations. Its cell is converged to about 0.3% by its stress, with any steps made between relaxations in fixed cells.", "The space group and the ground state are the bulk crystal's, as are the sizes of the errors in the later notes, though their warnings about the method hold for the layer too."], "caution": "The crystal's structure or ground state is in some doubt; see the notes after the results.", "values": {"exfoliation_energy_meV_per_Å2": 16.7, "exfoliation_energy_meV_per_atom": 76, "layer_band_gap_eV": 0.0, "layer_work_function_eV": [4.48, 4.46], "layer_step_in_vacuum_level_eV": 0.02, "layer_magnetic_order": "none", "layer_thickness_between_outermost_nuclei_Å": 5.39, "layer_strain_when_freed_percent": {"least": 0.1, "greatest": 0.3}, "layer_spacing_in_the_crystal_Å": 7.35, "shortest_contact_between_layers_Å": 4.17}, "structure": {"free_layer": {"layer_group_in_its_standard_setting": "pmm2", "cell": {"a": 3.995, "b": 27.459, "gamma": 90.0}, "columns": ["element", "x", "y", "height_Å"], "atoms": [["Zr", 0.0, 0.0, -0.861], ["Zr", 0.5, 0.2527, 0.956], ["Zr", 0.5, 0.7473, 0.956], ["Ti", 0.0, 0.5, -1.113], ["Te", 0.5, 0.4508, -2.697], ["Te", 0.5, 0.5492, -2.697], ["Te", 0.5, 0.05, -2.558], ["Te", 0.5, 0.95, -2.558], ["Te", 0.0, 0.2492, -1.266], ["Te", 0.0, 0.7508, -1.266], ["Te", 0.5, 0.3432, -0.697], ["Te", 0.5, 0.6568, -0.697], ["Te", 0.5, 0.1577, -0.498], ["Te", 0.5, 0.8423, -0.498], ["Te", 0.0, 0.4105, 0.394], ["Te", 0.0, 0.5895, 0.394], ["Te", 0.0, 0.0931, 0.69], ["Te", 0.0, 0.9069, 0.69], ["Te", 0.5, 0.5, 1.007], ["Te", 0.5, 0.0, 1.363], ["Te", 0.0, 0.3049, 2.601], ["Te", 0.0, 0.6951, 2.601], ["Te", 0.0, 0.2049, 2.697], ["Te", 0.0, 0.7951, 2.697]], "relaxed_in": "r²SCAN+rVV10"}, "bulk_crystal": {"cell": {"a": 27.377, "b": 3.993, "c": 14.708}, "sites": [["Zr", "2a", 0, 0, 0], ["Zr", "4c", 0.252, 0, 0.3724], ["Ti", "2b", 0.5, 0, 0.0087], ["Te", "2a", 0, 0, 0.349], ["Te", "2b", 0.5, 0, 0.3639], ["Te", "4c", 0.0503, 0, 0.6153], ["Te", "4c", 0.0932, 0, 0.8946], ["Te", "4c", 0.158, 0, 0.4749], ["Te", "4c", 0.2027, 0, 0.7559], ["Te", "4c", 0.2501, 0, 0.0234], ["Te", "4c", 0.3032, 0, 0.7586], ["Te", "4c", 0.3438, 0, 0.4813], ["Te", "4c", 0.4106, 0, 0.9055], ["Te", "4c", 0.4505, 0, 0.6169]], "relaxed_in": "r²SCAN+rVV10", "starting_structure": "a guess, made by putting other elements into another crystal's structure, and relaxing or resizing it with learned potentials"}}, "ground_state": {"method": "r²SCAN+rVV10", "program": "dft", "energy_above_hull_meV_per_atom": 4, "magnetic_order": "none"}, "notes_on_the_results": {"notes": ["The layer's bands touch or nearly do, so in this method any gap is under 0.05 eV.", "The remaining notes are on the crystal's structure and ground state.", "The ground state's bands, in r²SCAN+rVV10, touch or overlap only slightly, and that functional can close a real gap."]}, "run_times": {"this_property": ["r²SCAN+rVV10 single point, 13 runs (24 atoms): from 18 s (16 k-points, cell with vacuum) to 7.5 min (252 k-points) on 16 vCPUs, summing to 35 min.", "r²SCAN+rVV10 relaxation in a fixed cell, 4 runs (24 atoms, 28 k-points, cell with vacuum): from 1.8 min to 3.3 min (both of those: 8 steps) on 16 vCPUs (Intel Xeon), summing to 9.6 min.", "r²SCAN+rVV10 single point with band energies, 5 runs (24 atoms, 16 k-points, cell with vacuum): from 28 s (bands at 10 k-points) to 2.3 min (bands at 28 k-points) on 16 vCPUs, summing to 7.4 min.", "Together these used 14 vCPU-hours."]}}